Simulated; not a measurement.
{"formula": "SrBe2N2", "space_group": "I4/mcm", "property": "point defect", "of": {"defect": "La on Sr's site"}, "method": {"name": "HSE06 supercell at one k-point, with the atoms held where r²SCAN left them after a search in PBEsol, and corrected for its size", "program": "VASP 6.6.1, with our DFT code for the band gap and the permittivities, and pydefect 0.10.1 for the correction"}, "notes": ["Charges from +1 to −1 were calculated, in a supercell of 80 atoms whose images lie 10.9 Å apart. There, at one mean-value k-point, away from Γ, VASP relaxed ten defect structures with PBEsol, and then, with r²SCAN, the best at each charge that the defect held. A relaxation stops, often at its first step in the second functional, once it is predicted to gain under 4 meV more in the first or 8 meV in the second, and that gain is counted. One that runs out of steps may have up to 50 meV left. The size correction (after Kumagai and Oba) uses a static permittivity of 10.3 to 15.2 by axis.", "Only the nearest neighbours are listed, so longer bonds may be left out.", "The remaining notes are on the crystal's structure and ground state.", "The gap in r²SCAN is typically 20 to 30% too narrow, by our tests."], "caution": "Some of these results are doubtful; see the notes after them.", "structure": {"cell": {"a": 5.598, "c": 7.564}, "sites": [["Sr", "4a", 0, 0, 0.25], ["Be", "8h", 0.127, 0.627, 0], ["N", "8h", 0.3321, 0.8321, 0]], "relaxed_in": "r²SCAN", "starting_structure": "a measured one from the Crystallography Open Database"}, "values": {"host_band_gap_eV": 3.06, "stable_charges": [1, 0], "transition_levels": [{"charges": "+1/0", "above_valence_band_eV": 3.02, "below_conduction_band_eV": 0.04, "kind": "shallow donor"}]}, "ground_state": {"method": "r²SCAN", "program": "our DFT code", "energy_above_hull_meV_per_atom": 0, "magnetic_order": "none"}, "notes_on_the_results": {"notes": ["VASP then ran HSE06 on two of the defect's structures and on the perfect cell, with the atoms held. Those are the states that were stable in r²SCAN or might become so, with any other spin that lay lowest in PBEsol but that neither of the two could hold, and the hybrid hasn't tested any other charge. The valence-band top is the perfect cell's highest level, moved by r²SCAN's step from its k-point to the true top, and the gap of 3.1 eV is HSE06's by our DFT code.", "As the Fermi level rises through the gap, the defect's charge goes from +1 to 0. (+1/0) is shallow: no deeper state of its electron was found, and a hydrogen-like model with a calculated band mass of 0.42 free-electron masses binds it by roughly 0.041 eV. No negative state was found to be stable in the gap.", "Counting from the valence-band top, the study from r²SCAN's energies, in the same gap, has (+1/0) shallow, about 0.041 eV from the conduction-band bottom by a hydrogen-like model.", "At a charge of +1, it has 8 N at 2.74 Å and 8 Be at 2.90 Å, where Sr had 8 N at 2.81 Å and 8 Be at 2.91 Å.", "In HSE06 some of the charge is in a band at a charge of 0, so that state is left out.", "Where La has a partly filled d or f shell, its levels are less sure, since its structures and spins come from semilocal functionals, and a hybrid too can misplace such a shell. At a charge of −1 the extra electrons spread widely from each of the search's usual starting structures that settled in PBEsol, whose conduction band lies too low. So four distorted starting structures were relaxed again at a k-point where that band lies 0.38 eV higher. None gave a settled structure with those electrons localised in the gap. A DX centre isn't ruled out.", "These further numbers aren't settled. A state at a charge of 0 isn't counted, since some of the charge is in a band. If it is counted, then by HSE06's own states, at +1 and 0, (+1/0) lies 0.00 eV below the conduction-band bottom. The energy of so spread an electron depends on the cell. At its one k-point, the perfect crystal's lowest empty level lies 0.42 eV above the conduction-band bottom, and the electron gains up to 0.14 eV by exchange with itself.", "A shallow level's depth isn't the hybrid's own, since the model takes its mass and permittivity from the study in r²SCAN. HSE06 often makes so wide a gap too narrow, by a few tenths of an eV or, in the widest, by over 2 eV, so levels may lie further from one edge or both than is given, and one just inside the true gap may be missed."], "on_the_method": {"known_error": "Twenty donors' levels were 0.13 eV from measured ones on average, but the eight deeper than 0.1 eV were 0.3 off and the worst 1.2."}}, "run_times": {"this_property": ["Our DFT code, r²SCAN single point (10 atoms, 75 k-points): 5 s on 4 vCPUs (Intel Xeon 6975P-C).", "Our DFT code, HSE06 single point with band energies (10 atoms, 75 k-points, bands at 6 k-points): 44 s on 16 vCPUs (AMD EPYC).", "Our DFT code, r²SCAN single point with band energies (10 atoms, 6×6×6 k-mesh, bands at 4 k-points): 7 s on 4 vCPUs (Intel Xeon 6975P-C).", "Our DFT code, r²SCAN DFPT Γ-point phonons, permittivity and Born charges with their ground state (10 atoms, 5×5×5 k-mesh, further k-points of its own for the field's response): 14 s on 16 vCPUs (AMD EPYC).", "pydefect, finite-size charge corrections, 11 runs: 2 to 3 s each on 4 vCPUs, summing to 30 s.", "Its runs, timed or not, include those on the perfect crystal, and the semilocal search for the defect's structures."]}}